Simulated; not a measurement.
{"formula": "Ba2(C2O4)2·7H2O", "space_group": "C2/c", "property": "spin–orbit splittings at the band edges", "method": {"name": "r²SCAN with spin–orbit coupling", "program": "dft", "known_error": "In our tests on 11 semiconductors with no atom heavier than tellurium, r²SCAN's split-off energies were typically 5% under the measured ones (in Carrier and Wei, arXiv:cond-mat/0403409), while its gaps are usually too narrow, and its spin splittings have had only one test against measurement (Sakano et al., arXiv:1205.3005)."}, "notes": ["The bands, and so the gap, were made self-consistent with spin–orbit coupling, with no atom moved.", "The crystal has an inversion, which with time reversal keeps every level twofold, so no band's spins are split.", "Coordinates of k are in the reciprocal axes of the conventional cell.", "The remaining notes are on the crystal's structure and ground state.", "The gap in r²SCAN+rVV10 is typically 20 to 30% too narrow, by our tests."], "structure": {"cell": {"a": 13.329, "b": 7.482, "c": 14.893, "beta": 113.34}, "sites": [["Ba", "8f", 0.179, 0.0591, 0.2798], ["H", "8f", 0.0185, 0.3833, 0.3058], ["H", "8f", 0.024, 0.0943, 0.415], ["H", "8f", 0.0273, 0.1101, 0.9066], ["H", "8f", 0.0625, 0.3441, 0.6858], ["H", "8f", 0.121, 0.3625, 0.7981], ["H", "8f", 0.1409, 0.1746, 0.5802], ["H", "8f", 0.2387, 0.0769, 0.5715], ["C", "8f", 0.0877, 0.3219, 0.0471], ["C", "8f", 0.1299, 0.4256, 0.9783], ["O", "4e", 0, 0.3029, 0.25], ["O", "8f", -0.0024, 0.2416, 0.0066], ["O", "8f", 0.0282, -0.0019, 0.3709], ["O", "8f", 0.0713, 0.4198, 0.8878], ["O", "8f", 0.1303, 0.3121, 0.7411], ["O", "8f", 0.1467, 0.3227, 0.1363], ["O", "8f", 0.2113, 0.1219, 0.62], ["O", "8f", 0.2197, 0.5036, 0.0171]], "relaxed_in": "r²SCAN+rVV10", "starting_structure": "a calculated one from the Materials Project"}, "values": {"r²SCAN_gap_without_the_coupling_eV": 4.12, "r²SCAN_gap_with_the_coupling_eV": 4.12, "valence_top_at": "near k = (0.88, 0, −0.48)", "conduction_bottom_at": "near k = (0.75, 0.25, 0)", "valence_spin_splitting_meV": 0, "valence_spin_splitting_coefficient_α_eV_Å": 0, "conduction_spin_splitting_meV": 0, "conduction_spin_splitting_coefficient_α_eV_Å": 0}, "ground_state": {"method": "r²SCAN+rVV10", "program": "dft", "energy_above_hull_meV_per_atom": 24, "magnetic_order": "none"}, "notes_on_the_results": {"notes": ["Without the coupling, neither edge is a threefold level that lies clear of the other bands, so no split-off energy is given."]}, "run_times": {"this_property": ["r²SCAN single point, 2 runs (70 atoms): 10 s (15 k-points) and 17 s (64 k-points) on 16 vCPUs (AMD EPYC).", "r²SCAN single point with band energies, 3 runs (70 atoms, 15 k-points): from 21 s (bands at 41 k-points) to 30 s (bands at 54 k-points) on 16 vCPUs (AMD EPYC), summing to 80 s.", "r²SCAN+SOC single point with band energies (70 atoms, 15 k-points, with a search for the band edges over many further k-points): 38 s on 16 vCPUs (AMD EPYC).", "Together these used 39 vCPU-minutes."]}}